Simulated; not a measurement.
{"formula": "LiY(BH4)4", "space_group": "P-42m", "property": "infrared spectrum", "method": {"name": "r²SCAN+rVV10, from the harmonic vibrations at Γ and the Born charges, with the response to a field in r²SCAN", "program": "dft", "known_error": "In our tests of r²SCAN on 200 measured infrared and Raman lines of 41 crystals, half of the frequencies were within 1.6% and nine in ten within 7%, soft ones worst, but no intensity was compared with a measurement."}, "notes": ["By symmetry, the optical modes are 9A1 + 6B1, seen in Raman spectra alone; 10B2 + 16E, seen in both Raman and infrared spectra; and 6A2, seen in neither.", "Only a few kinds of bond are examined in naming a mode's motion, so it may also stretch others.", "The lines are at their harmonic, transverse frequencies. Stability away from Γ wasn't calculated. Intensities are areas, averaged over directions and for a mole of the formula as it's written. A relative one has the largest as 100, and is null where symmetry forbids the line. Brackets give the direction of the field that is absorbed. Only the main shares of the kinetic energy are given.", "Harmonic stretches of bonds to H lie several per cent above the real ones.", "The remaining notes are on the crystal's structure and ground state.", "The gap in r²SCAN+rVV10 is typically 20 to 30% too narrow, by our tests."], "caution": "Some of these results are doubtful; see the notes after them.", "values": {"infrared_active_lines": 26, "strongest_line_cm-1": 2354, "its_intensity_km_per_mol": 682, "total_intensity_km_per_mol": 5349, "highest_polar_longitudinal_frequency_cm-1": 2579, "lines": [{"frequency_cm-1": 37, "symmetry": "A2", "relative_intensity": null, "raman_active": false, "kinetic_energy": "B 65%, H 35%", "motion": "shifts BH₄ groups"}, {"frequency_cm-1": 84, "symmetry": "E (⊥ c)", "relative_intensity": 0, "raman_active": true, "kinetic_energy": "B 54%, H 44%", "motion": "shifts BH₄ groups"}, {"frequency_cm-1": 119, "symmetry": "B2 (∥ c)", "relative_intensity": 0, "raman_active": true, "kinetic_energy": "B 31%, Li 28%, Y 27%"}, {"frequency_cm-1": 179, "symmetry": "B1", "relative_intensity": null, "raman_active": true, "kinetic_energy": "H 74%, B 26%", "motion": "turns BH₄ groups"}, {"frequency_cm-1": 180, "symmetry": "E (⊥ c)", "relative_intensity": 18, "raman_active": true, "kinetic_energy": "B 52%, H 27%, Y 21%", "motion": "shifts BH₄ groups"}, {"frequency_cm-1": 217, "symmetry": "A1", "relative_intensity": null, "raman_active": true, "kinetic_energy": "B 74%, H 26%", "motion": "shifts BH₄ groups"}, {"frequency_cm-1": 217, "symmetry": "E (⊥ c)", "relative_intensity": 0, "raman_active": true, "kinetic_energy": "H 78%, B 21%", "motion": "turns BH₄ groups"}, {"frequency_cm-1": 225, "symmetry": "B1", "relative_intensity": null, "raman_active": true, "kinetic_energy": "H 55%, B 45%", "motion": "shifts BH₄ groups"}, {"frequency_cm-1": 228, "symmetry": "A2", "relative_intensity": null, "raman_active": false, "kinetic_energy": "H 96%", "motion": "turns BH₄ groups"}, {"frequency_cm-1": 244, "symmetry": "B2 (∥ c)", "relative_intensity": 18, "raman_active": true, "kinetic_energy": "Li 67%, B 25%"}, {"frequency_cm-1": 301, "symmetry": "E (⊥ c)", "relative_intensity": 88, "raman_active": true, "kinetic_energy": "Li 91%"}, {"frequency_cm-1": 426, "symmetry": "B2 (∥ c)", "relative_intensity": 19, "raman_active": true, "kinetic_energy": "B 64%, H 23%", "motion": "shifts BH₄ groups"}, {"frequency_cm-1": 427, "symmetry": "E (⊥ c)", "relative_intensity": 97, "raman_active": true, "kinetic_energy": "B 60%, H 22%, Y 18%", "motion": "shifts BH₄ groups"}, {"frequency_cm-1": 458, "symmetry": "A2", "relative_intensity": null, "raman_active": false, "kinetic_energy": "H 93%", "motion": "turns BH₄ groups"}, {"frequency_cm-1": 474, "symmetry": "A1", "relative_intensity": null, "raman_active": true, "kinetic_energy": "B 78%, H 22%", "motion": "shifts BH₄ groups"}, {"frequency_cm-1": 476, "symmetry": "E (⊥ c)", "relative_intensity": 1, "raman_active": true, "kinetic_energy": "H 91%", "motion": "turns BH₄ groups"}, {"frequency_cm-1": 512, "symmetry": "B1", "relative_intensity": null, "raman_active": true, "kinetic_energy": "H 94%", "motion": "turns BH₄ groups"}, {"frequency_cm-1": 558, "symmetry": "E (⊥ c)", "relative_intensity": 5, "raman_active": true, "kinetic_energy": "H 96%", "motion": "turns BH₄ groups"}, {"frequency_cm-1": 582, "symmetry": "B2 (∥ c)", "relative_intensity": 0, "raman_active": true, "kinetic_energy": "H 96%", "motion": "turns BH₄ groups"}, {"frequency_cm-1": 611, "symmetry": "A1", "relative_intensity": null, "raman_active": true, "kinetic_energy": "H 97%", "motion": "turns BH₄ groups"}, {"frequency_cm-1": 1065, "symmetry": "A2", "relative_intensity": null, "raman_active": false, "kinetic_energy": "H 85%", "motion": "bends BH₄ groups"}, {"frequency_cm-1": 1071, "symmetry": "B1", "relative_intensity": null, "raman_active": true, "kinetic_energy": "H 86%", "motion": "bends BH₄ groups"}, {"frequency_cm-1": 1071, "symmetry": "E (⊥ c)", "relative_intensity": 2, "raman_active": true, "kinetic_energy": "H 86%", "motion": "bends BH₄ groups"}, {"frequency_cm-1": 1115, "symmetry": "E (⊥ c)", "relative_intensity": 2, "raman_active": true, "kinetic_energy": "H 85%", "motion": "bends BH₄ groups"}, {"frequency_cm-1": 1116, "symmetry": "A1", "relative_intensity": null, "raman_active": true, "kinetic_energy": "H 86%", "motion": "bends BH₄ groups"}, {"frequency_cm-1": 1131, "symmetry": "B2 (∥ c)", "relative_intensity": 6, "raman_active": true, "kinetic_energy": "H 85%", "motion": "bends BH₄ groups"}, {"frequency_cm-1": 1198, "symmetry": "B2 (∥ c)", "relative_intensity": 19, "raman_active": true, "kinetic_energy": "H 86%", "motion": "bends BH₄ groups"}, {"frequency_cm-1": 1204, "symmetry": "E (⊥ c)", "relative_intensity": 84, "raman_active": true, "kinetic_energy": "H 88%", "motion": "bends BH₄ groups"}, {"frequency_cm-1": 1233, "symmetry": "A2", "relative_intensity": null, "raman_active": false, "kinetic_energy": "H 100%", "motion": "bends BH₄ groups"}, {"frequency_cm-1": 1237, "symmetry": "A1", "relative_intensity": null, "raman_active": true, "kinetic_energy": "H 90%", "motion": "bends BH₄ groups"}, {"frequency_cm-1": 1251, "symmetry": "E (⊥ c)", "relative_intensity": 10, "raman_active": true, "kinetic_energy": "H 99%", "motion": "bends BH₄ groups"}, {"frequency_cm-1": 1265, "symmetry": "B1", "relative_intensity": null, "raman_active": true, "kinetic_energy": "H 100%", "motion": "bends BH₄ groups"}, {"frequency_cm-1": 1353, "symmetry": "E (⊥ c)", "relative_intensity": 47, "raman_active": true, "kinetic_energy": "H 98%", "motion": "bends BH₄ groups"}, {"frequency_cm-1": 1362, "symmetry": "B2 (∥ c)", "relative_intensity": 0, "raman_active": true, "kinetic_energy": "H 98%", "motion": "bends BH₄ groups"}, {"frequency_cm-1": 1371, "symmetry": "A1", "relative_intensity": null, "raman_active": true, "kinetic_energy": "H 98%", "motion": "bends BH₄ groups"}, {"frequency_cm-1": 2269, "symmetry": "E (⊥ c)", "relative_intensity": 3, "raman_active": true, "kinetic_energy": "H 95%", "motion": "stretches B–H"}, {"frequency_cm-1": 2276, "symmetry": "A1", "relative_intensity": null, "raman_active": true, "kinetic_energy": "H 95%", "motion": "stretches B–H"}, {"frequency_cm-1": 2276, "symmetry": "B2 (∥ c)", "relative_intensity": 91, "raman_active": true, "kinetic_energy": "H 96%", "motion": "stretches B–H"}, {"frequency_cm-1": 2330, "symmetry": "E (⊥ c)", "relative_intensity": 70, "raman_active": true, "kinetic_energy": "H 95%", "motion": "stretches B–H"}, {"frequency_cm-1": 2336, "symmetry": "B2 (∥ c)", "relative_intensity": 5, "raman_active": true, "kinetic_energy": "H 94%", "motion": "stretches B–H"}, {"frequency_cm-1": 2340, "symmetry": "A1", "relative_intensity": null, "raman_active": true, "kinetic_energy": "H 96%", "motion": "stretches B–H"}, {"frequency_cm-1": 2344, "symmetry": "A2", "relative_intensity": null, "raman_active": false, "kinetic_energy": "H 91%", "motion": "stretches B–H antisymmetrically"}, {"frequency_cm-1": 2354, "symmetry": "E (⊥ c)", "relative_intensity": 100, "raman_active": true, "kinetic_energy": "H 91%", "motion": "stretches B–H antisymmetrically"}, {"frequency_cm-1": 2366, "symmetry": "B1", "relative_intensity": null, "raman_active": true, "kinetic_energy": "H 91%", "motion": "stretches B–H antisymmetrically"}, {"frequency_cm-1": 2566, "symmetry": "E (⊥ c)", "relative_intensity": 90, "raman_active": true, "kinetic_energy": "H 91%", "motion": "stretches B–H antisymmetrically"}, {"frequency_cm-1": 2578, "symmetry": "B2 (∥ c)", "relative_intensity": 8, "raman_active": true, "kinetic_energy": "H 91%", "motion": "stretches B–H antisymmetrically"}, {"frequency_cm-1": 2587, "symmetry": "A1", "relative_intensity": null, "raman_active": true, "kinetic_energy": "H 91%", "motion": "stretches B–H antisymmetrically"}]}, "structure": {"cell": {"a": 6.127, "c": 5.538}, "sites": [["Li", "1a", 0, 0, 0], ["Y", "1d", 0.5, 0.5, 0], ["B", "4n", 0.2517, 0.2517, 0.2197], ["H", "4n", 0.131, 0.131, 0.3258], ["H", "4n", 0.2344, 0.2344, 0.9974], ["H", "8o", 0.2131, 0.4442, 0.2664]], "relaxed_in": "r²SCAN+rVV10", "starting_structure": "a calculated one from the Materials Project"}, "ground_state": {"method": "r²SCAN+rVV10", "program": "dft", "energy_above_hull_meV_per_atom": 15, "magnetic_order": "none"}, "notes_on_the_results": {"notes": ["The second strongest line, at 427 cm⁻¹, is 97% as strong as the strongest, so a small error could make them change places.", "The Born charges, as means over directions and each element's atoms, are 1.13 for Li, 2.73 for Y, 0.05 for B and −0.25 for H. A line's dipole needn't follow from the mean Born charges, since their principal values run from 0.73 to 1.33 for Li.", "The lowest vibration at Γ, at 37 cm⁻¹, is too near zero to tell whether the crystal would distort.", "The stiffness against its softest strain is too small, or too uncertain, to tell whether the structure is mechanically stable."]}, "run_times": {"this_property": ["r²SCAN+rVV10 finite-difference Γ-point phonons with their ground state (22 atoms, 48 k-points): 46 s on 16 vCPUs (AMD EPYC).", "r²SCAN DFPT permittivity and Born charges with their ground state (22 atoms, 48 k-points, further k-points of its own for the field's response): 9 s on 16 vCPUs (AMD EPYC).", "Together these used 15 vCPU-minutes."]}}